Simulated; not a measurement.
{"formula": "Ba2Pd4Ga3Sn", "space_group": "P-4m2", "property": "Bader charges", "method": {"name": "r²SCAN, with Bader's analysis of the density", "program": "our DFT code", "known_error": "In our tests on over 100 crystals, our DFT code's and VASP's mean charges of an element differed by 0.01 e in the median, and by about 0.3 e at most, in perchlorates, where our DFT code's match a calculation with all the electrons."}, "notes": ["Sites are numbered by element in the order of the structure's list, and are given only where an element's atoms differ by 0.05 e or more.", "A Bader charge is not an oxidation state: in a salt it's usually smaller, and in an alloy it also counts how the atoms share the space.", "Our own script averages the atoms' charges, and gives any maximum of the density on a bond between two like atoms of a non-metal or metalloid to those atoms.", "Electrons between the atoms, as in an electride, count as an atom's unless the density has a maximum there.", "The values leave out spin–orbit coupling."], "values": {"mean_charges_e": {"Ba": 1.27, "Pd": -0.82, "Ga": 0.19, "Sn": 0.19}, "charges_of_unlike_sites_e": {"Pd1": -0.71, "Pd2": -0.71, "Pd3": -0.93}, "mean_basin_volumes_Å3": {"Ba": 25.1, "Pd": 23.3, "Ga": 17.9, "Sn": 23.1}}, "structure": {"cell": {"a": 4.584, "c": 10.485}, "sites": [["Ba", "2g", 0, 0.5, 0.2402], ["Pd", "1a", 0, 0, 0], ["Pd", "1b", 0.5, 0.5, 0], ["Pd", "2g", 0, 0.5, 0.6354], ["Ga", "1c", 0.5, 0.5, 0.5], ["Ga", "2g", 0, 0.5, 0.8883], ["Sn", "1d", 0, 0, 0.5]], "relaxed_in": "r²SCAN", "starting_structure": "a calculated one from the Alexandria database"}, "ground_state": {"method": "r²SCAN", "program": "our DFT code", "energy_above_hull_meV_per_atom": 61, "magnetic_order": "none"}, "repeats": [{"of": "Bader's analysis", "report": ["The program critic2 divided VASP's r²SCAN density of our DFT code's structure among the atoms by Bader's method.", "Bader charges, in e, as each element's mean: Ba +1.27, Pd −0.82, Ga +0.19 and Sn +0.20.", "Where an element's atoms differ, their charges by site are: Pd1 −0.72, Pd2 −0.71 and Pd3 −0.93."]}], "run_times": {"this_property": ["Our DFT code, r²SCAN single point with Bader charges (10 atoms, 384 k-points): 43 s on 4 vCPUs (AMD EPYC)."]}}